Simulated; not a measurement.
{"formula": "ZrRhSi", "space_group": "Pnma", "property": "phonon-limited electrical resistivity", "method": {"name": "Harmonic phonons and their coupling to the electrons by linear response in r²SCAN, without spin–orbit coupling, and then the Boltzmann equation, whose result our own script scales to the converged plasma energy", "program": "dft", "known_error": "In our tests it gave 0.35 to 1.6 times the measured resistivities of 37 compounds, and typically 0.85 times."}, "notes": ["The mesh of phonons stands for a supercell 12 Å wide. The electrons' smearing of 0.4 eV, with which the phonons were calculated, can hide a weak charge-density wave. For the sums over the Fermi surface, the phonons and their coupling were interpolated onto a much denser mesh.", "The resistivity that is given without an axis is the inverse of the conductivity's mean over directions, the mean free path is a mean too, and the plasma energy a root mean square.", "In our tests on 20 superconductors, λ in r²SCAN was typically 1.5 times the value inferred from experiment."], "caution": "Some of these results are doubtful; see the notes after them.", "structure": {"cell": {"a": 6.576, "b": 3.929, "c": 7.43}, "sites": [["Zr", "4c", 0.0176, 0.25, 0.1867], ["Rh", "4c", 0.1471, 0.25, 0.5669], ["Si", "4c", 0.2762, 0.25, 0.8859]], "relaxed_in": "r²SCAN", "starting_structure": "a calculated one from the Open Quantum Materials Database"}, "values": {"resistivity_300K_microohm_cm": 74, "resistivity_by_axis_300K_microohm_cm": {"a": 100, "b": 70, "c": 62}, "resistivity_rise_300K_percent_per_K": 0.37, "resistivity_77K_microohm_cm": 11, "resistivity_of_8nm_wire_along_best_of_three_axes_300K_microohm_cm": 75, "current_weighted_mean_free_path_300K_nm": 2.4, "drude_lifetime_300K_fs": 7.1, "electronic_thermal_conductivity_by_wiedemann_franz_300K_W_per_m_K": 9.9, "plasma_energy_eV": 3.1, "plasma_energy_by_axis_eV": {"a": 2.5, "b": 3.2, "c": 3.4}, "root_mean_square_fermi_speed_1e6_m_per_s": 0.31, "states_of_both_spins_at_fermi_level_per_eV_per_atom": 0.58, "electron_phonon_coupling_lambda": 0.58, "transport_electron_phonon_coupling": 0.61, "phonon_energy_below_which_half_of_the_transport_coupling_lies_meV": 17, "phonon_energy_below_which_half_of_the_resistivity_at_77K_lies_meV": 16}, "ground_state": {"method": "r²SCAN", "program": "dft", "energy_above_hull_meV_per_atom": 0, "magnetic_order": "none"}, "notes_on_the_results": {"notes": ["In μΩ cm, the resistivity is 1207 times the transport coupling, λ_tr, over the square of the plasma energy in eV, times 0.94 for how fully 300 K excites the phonons, and times 1.01 for the rest: the current favours the states that scatter least, and the bands change within kT of the Fermi level. The rise with temperature and the value at 77 K are by Ziman's formula, which at 77 K lay 10 to 80% above the full Boltzmann equation in our tests.", "The mean free path is so short that a real crystal's resistivity would begin to saturate, below the value given. The wire is a square one along c, the best of three directions at right angles, whose walls scatter every electron diffusely. Wires in other directions may differ: in our two tests on cubic metals, they gave up to 7% more in NiAl, and about twice as much in ReO₃.", "The mean free path isn't scaled to the converged plasma energy, and its convergence with the mesh for the Fermi surface wasn't checked. With an eighth of the points on the mesh for the Fermi surface, the resistivity comes out within 1%, and the wire's differs by under 1%. The full mesh's density of states is within 3% of the converged one. The phonons' own mesh wasn't refined. At q = (0, 0, 0.5), q = (0, 0.5, 0), q = (0, 0.5, 0.5), q = (0.5, 0, 0.5), q = (0.5, 0.5, 0) and q = (0.5, 0.5, 0.5) in the reciprocal axes of the cell that is given, where a distortion would double the primitive cell, the phonons are merely interpolated, so an instability there could be missed."]}, "run_times": {"this_property": ["r²SCAN single point, 2 runs (12 atoms): 13 s (54 k-points) and 40 s (450 k-points) on 4 vCPUs (Intel Xeon).", "r²SCAN relaxation (12 atoms, 224 k-points, 2 steps): 9 s on 16 vCPUs (Intel Xeon).", "r²SCAN DFPT electron–phonon coupling with its ground state, Boltzmann resistivity and Eliashberg equations (12 atoms, 324 k-points, 12-point q-mesh, 6,144-point fine k- and q-mesh): 31 min on 60 vCPUs (Intel Xeon).", "Together these used 31 vCPU-hours."]}}